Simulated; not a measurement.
{"material": "Sc on CdZnTe₂(001)", "family": "semiconductors under one contact", "design": {"semiconductor": "CdZnTe2", "face": "(001)", "contact": "Sc"}, "name": "Sc on CdZnTe₂(001)", "semiconductor": "CdZnTe2", "semiconductor_face": "(001)", "contact": "Sc", "contact_structure": "hcp", "contact_space_group": "P6_3/mmc", "spin": "none, so any magnetic order is left out", "terminating_element": null, "segregated_element": null, "method": "Periodic cells of alternating semiconductor and contact, each with two interfaces and its own orientation of the contact, which takes the strain. The learned potential PET-MAD chose each cell's endings and arrangement. Our DFT code then relaxed all but the semiconductor's middle in r²SCAN (PAW, 480 eV). A barrier joins r²SCAN's Fermi level to the bulk's HSE06 band edges through the electrostatic potential in that middle, with spin–orbit coupling in the valence edge. It and the interface energy are means of the cell's two interfaces. The interface energy is against the bulk semiconductor and the strained contact, whose strain energy is the learned potential's, at the chemical potentials given, which are in the middle of any range that is left free, and against the pure element for any added atoms. That with no reservoir has each cell at the potentials that favour it least, of those that the two crystals allow with the difference between the two mixed elements held as given. A relaxation has settled once its forces are under 0.12 eV/Å and the next step promises under 0.03 eV, or once they are under 0.35 eV/Å and two steps have gained under 0.03 eV.", "check_against_measurements": {"summary": "The calculated electron barriers were compared with 84 published values, for cleanly laid metals and a few silicides on 16 semiconductors, and their difference between two semiconductors under one contact was 0.42 eV off (root mean square), or 0.38 eV without two partly finished cases. Diamond, SiC, GaN and ZnO were then set aside, as their barriers had been 0.6 to 1.2 eV off in separate checks of changing the contact, and on the other eleven it was 0.30 eV off, against 0.58 eV for predicting none, with barriers that were 0.16 eV too low on average, and nearly 0.4 eV on ZnS, ZnTe and CdTe. The difference between two contacts on one III–V crystal was worse than predicting none, and so was that between two nitrides or other such compounds on Si or Ge. On Ge, counting a later comparison, six of the seven contacts that were calculated under 0.35 eV measure 0.49 to 0.60. The ordered alloys, InAs, GaSb, AlSb, AlP, BP, BAs, BeTe, CdSe, the polar faces of CdS, compound contacts on any of these but Si and Ge, hole barriers, interface energies and the effect of changing the face are unchecked.", "properties": {"electron barrier": {"bar": "missed, with an error in a change of 0.42 eV, against a bar of 0.40 and 1.50 for predicting no change, once two partly finished cases are counted", "least_change_taken_as_resolved": "0.45 eV"}}, "failed": {"a barrier's change between two contacts on one III–V crystal": "an error in a change of 0.22 eV, against a bar of 0.40 and 0.17 for predicting no change", "a barrier's change between two nitrides or other such compounds on Si or Ge": "an error in a change of 0.36 eV, against a bar of 0.40 and 0.26 for predicting no change"}}, "notes": ["every interface is clean and at 0 K; the search lets the outer 3 to 4 Å of each crystal mix, which for a reactive metal can take up most or all of the contact, as that may be only 11 Å thick", "the search is short and can miss the lowest arrangement, and the barriers have no image lowering or band bending", "the k-mesh is shifted to leave out the zone's centre, so states at a band's very edge aren't sampled; a negative barrier means that the Fermi level lies in the band, and its size is rough", "VASP supplied the band edges' small steps from the k-mesh to the true extrema, and the spin–orbit shift", "the two mixed elements' chemical potentials differ as the energies of formation of CdTe and ZnTe do, or as nearly as the contact allows", "CdZnTe₂ is an ordered crystal, which stands for the alloy with equal parts", "a parent compound's calculated gap is 0.2 to 0.4 eV too narrow, so this crystal's is probably narrower than the real alloy's"], "caution": "Some of these results are doubtful; see the notes after them.", "electron_barrier_eV": 0.21, "hole_barrier_eV": 1.27, "hse06_band_gap_eV": 1.48, "interface_energy_J_per_m2": -1.36, "interface_energy_with_no_reservoir_J_per_m2": -1.01, "values_are": "means over the cells", "cells_without_a_result": 0, "barrier_standard_error_eV": 0.08, "barrier_standard_error_is": "from the difference between a cell's two interfaces", "chemical_potentials_against_the_elements_eV": {"Cd": -0.56, "Zn": -0.56, "Te": -0.56, "Sc": 0.0}, "cells": [{"contact_face": "(10-11)", "contact_strains_percent": [3.4, -2.3], "area_angstrom2": 59.9, "formula": "Cd12Sc29Te28Zn12", "electron_barrier_eV": 0.23, "hole_barrier_eV": 1.25, "interface_energy_J_per_m2": -1.41, "rough_electron_barriers_at_the_semiconductors_upper_and_lower_faces_from_the_field_in_its_middle_eV": [0.13, 0.34], "depth_of_the_deepest_atom_whose_bonding_differs_from_the_bulks_angstrom": 4.6, "k_mesh": [4, 4, 1], "largest_force_eV_per_angstrom": 0.096, "relaxation_settled": true, "thickest_mixed_layer_angstrom": 3.5, "contact_atoms": 29, "contact_atoms_over_3.6_angstrom_from_the_semiconductors": 6, "structure_from_the_learned_potential": {"lattice_angstrom": [[4.468, 4.468, 0.0], [-8.936, 4.468, 0.0], [-1.58, 1.397, 38.464]], "species": ["Sc", "Sc", "Sc", "Sc", "Sc", "Sc", "Te", "Te", "Cd", "Te", "Sc", "Cd", "Sc", "Sc", "Sc", "Te", "Cd", "Te", "Te", "Zn", "Zn", "Zn", "Te", "Te", "Te", "Cd", "Cd", "Cd", "Te", "Te", "Te", "Zn", "Zn", "Zn", "Te", "Te", "Te", "Cd", "Cd", "Cd", "Te", "Te", "Te", "Zn", "Zn", "Zn", "Te", "Te", "Te", "Cd", "Cd", "Cd", "Te", "Te", "Te", "Zn", "Sc", "Sc", "Te", "Te", "Te", "Sc", "Sc", "Sc", "Te", "Sc", "Sc", "Zn", "Zn", "Sc", "Sc", "Sc", "Sc", "Sc", "Sc", "Sc", "Sc", "Sc", "Sc", "Sc", "Sc"], "cartesian_positions_angstrom": [[-5.268, 4.677, -15.996], [-2.338, 3.309, -15.916], [0.706, 1.752, -15.813], [0.508, 4.986, -15.569], [-5.478, 7.942, -15.506], [-2.504, 6.414, -15.485], [-1.704, 1.41, -13.774], [-7.13, 4.106, -13.443], [-4.786, 6.054, -13.365], [-1.21, 4.901, -13.204], [-4.211, 3.112, -13.118], [1.392, 3.139, -13.099], [3.869, 4.17, -11.714], [-2.681, 6.408, -11.334], [-6.444, 5.624, -10.915], [-4.782, 3.219, -10.232], [1.189, 4.335, -10.328], [-0.149, 1.681, -9.744], [-4.486, 6.857, -9.179], [-4.468, 4.542, -7.799], [-0.018, 0.112, -7.665], [-0.054, 4.712, -8.097], [-6.702, 4.468, -6.376], [2.234, 4.468, -6.376], [-2.234, 4.468, -6.376], [-2.234, 6.702, -4.653], [-6.702, 6.702, -4.653], [-2.234, 2.234, -4.653], [-4.468, 2.234, -2.929], [-4.468, 6.702, -2.929], [0.0, 2.234, -2.929], [-4.468, 4.468, -1.464], [0.0, 0.0, -1.464], [0.0, 4.468, -1.464], [-6.702, 4.468, 0.0], [2.234, 4.468, 0.0], [-2.234, 4.468, 0.0], [-2.234, 6.702, 1.724], [-6.702, 6.702, 1.724], [-2.234, 2.234, 1.724], [-4.468, 2.234, 3.447], [-4.468, 6.702, 3.447], [0.0, 2.234, 3.447], [-4.468, 4.468, 4.912], [0.0, 0.0, 4.912], [0.0, 4.468, 4.912], [-6.702, 4.468, 6.376], [2.234, 4.468, 6.376], [-2.234, 4.468, 6.376], [-2.12, 6.712, 8.126], [-6.878, 6.685, 7.996], [-2.285, 2.235, 8.129], [-4.416, 2.62, 9.937], [-4.577, 6.5, 9.61], [0.003, 2.304, 9.903], [-0.186, -0.144, 10.676], [-0.193, 6.197, 12.614], [-4.39, 4.992, 12.063], [-7.066, 3.546, 12.485], [-1.793, 3.83, 13.001], [2.152, 4.472, 12.668], [0.79, 1.816, 12.757], [-4.888, 7.57, 14.44], [-2.05, 1.838, 15.116], [-4.905, 2.186, 15.466], [-6.076, 4.784, 14.957], [0.771, 3.594, 15.384], [-3.243, 5.198, 15.074], [0.365, 0.951, 15.65], [3.305, 4.102, 17.48], [0.526, 5.518, 17.861], [-2.663, 7.056, 17.388], [1.779, 1.32, 17.95], [-1.141, 2.766, 18.035], [-4.158, 4.221, 17.786], [1.211, 3.585, 20.162], [-1.767, 5.094, 20.114], [-4.692, 6.573, 20.051], [-0.395, 0.813, 20.439], [-3.329, 2.366, 20.466], [-6.305, 3.781, 20.372]]}, "structure_relaxed_in_r2scan": {"lattice_angstrom": [[4.468, 4.468, 0.0], [-8.936, 4.468, 0.0], [-1.606, 1.325, 38.472]], "species": ["Sc", "Sc", "Sc", "Sc", "Sc", "Sc", "Te", "Te", "Cd", "Te", "Sc", "Cd", "Sc", "Sc", "Sc", "Te", "Cd", "Te", "Te", "Zn", "Zn", "Zn", "Te", "Te", "Te", "Cd", "Cd", "Cd", "Te", "Te", "Te", "Zn", "Zn", "Zn", "Te", "Te", "Te", "Cd", "Cd", "Cd", "Te", "Te", "Te", "Zn", "Zn", "Zn", "Te", "Te", "Te", "Cd", "Cd", "Cd", "Te", "Te", "Te", "Zn", "Sc", "Sc", "Te", "Te", "Te", "Sc", "Sc", "Sc", "Te", "Sc", "Sc", "Zn", "Zn", "Sc", "Sc", "Sc", "Sc", "Sc", "Sc", "Sc", "Sc", "Sc", "Sc", "Sc", "Sc"], "cartesian_positions_angstrom": [[-5.253, 4.64, -16.023], [-2.328, 3.274, -15.943], [0.699, 1.714, -15.752], [0.483, 5.004, -15.562], [-5.569, 7.95, -15.551], [-2.564, 6.366, -15.46], [-1.708, 1.396, -13.755], [-7.052, 4.072, -13.45], [-4.812, 6.12, -13.38], [-1.226, 4.899, -13.17], [-4.166, 3.154, -13.127], [1.417, 3.139, -13.11], [3.927, 4.14, -11.685], [-2.607, 6.488, -11.25], [-6.468, 5.592, -10.912], [-4.687, 3.28, -10.242], [1.191, 4.379, -10.364], [-0.178, 1.715, -9.76], [-4.504, 6.852, -9.156], [-4.468, 4.561, -7.801], [-0.019, 0.134, -7.709], [-0.049, 4.71, -8.126], [-6.702, 4.468, -6.376], [2.234, 4.468, -6.376], [-2.234, 4.468, -6.376], [-2.234, 6.702, -4.653], [-6.702, 6.702, -4.653], [-2.234, 2.234, -4.653], [-4.468, 2.234, -2.929], [-4.468, 6.702, -2.929], [0.0, 2.234, -2.929], [-4.468, 4.468, -1.464], [0.0, 0.0, -1.464], [0.0, 4.468, -1.464], [-6.702, 4.468, 0.0], [2.234, 4.468, 0.0], [-2.234, 4.468, 0.0], [-2.234, 6.702, 1.724], [-6.702, 6.702, 1.724], [-2.234, 2.234, 1.724], [-4.468, 2.234, 3.447], [-4.468, 6.702, 3.447], [0.0, 2.234, 3.447], [-4.468, 4.468, 4.912], [0.0, 0.0, 4.912], [0.0, 4.468, 4.912], [-6.702, 4.468, 6.376], [2.234, 4.468, 6.376], [-2.234, 4.468, 6.376], [-2.122, 6.709, 8.135], [-6.905, 6.679, 8.015], [-2.301, 2.232, 8.146], [-4.439, 2.607, 9.923], [-4.585, 6.528, 9.573], [-0.025, 2.3, 9.906], [-0.206, -0.151, 10.726], [-0.147, 6.362, 12.688], [-4.374, 5.095, 12.098], [-7.082, 3.571, 12.467], [-1.789, 3.861, 12.998], [2.115, 4.47, 12.691], [0.762, 1.809, 12.789], [-4.878, 7.597, 14.43], [-2.012, 1.815, 15.108], [-4.849, 2.242, 15.544], [-6.015, 4.762, 14.898], [0.686, 3.705, 15.358], [-3.149, 5.122, 15.133], [0.428, 1.008, 15.623], [3.309, 4.087, 17.466], [0.588, 5.487, 17.909], [-2.648, 7.046, 17.398], [1.788, 1.344, 17.983], [-1.122, 2.777, 18.014], [-4.153, 4.226, 17.813], [1.192, 3.531, 20.208], [-1.744, 5.055, 20.146], [-4.669, 6.553, 20.069], [-0.44, 0.761, 20.409], [-3.316, 2.367, 20.472], [-6.292, 3.729, 20.319]]}}, {"contact_face": "(10-10)", "contact_strains_percent": [1.5, -5.1], "area_angstrom2": 99.8, "formula": "Cd20Sc52Te48Zn20", "electron_barrier_eV": 0.14, "hole_barrier_eV": 1.34, "interface_energy_J_per_m2": -1.39, "rough_electron_barriers_at_the_semiconductors_upper_and_lower_faces_from_the_field_in_its_middle_eV": [-0.02, 0.29], "k_mesh": [4, 2, 1], "largest_force_eV_per_angstrom": 0.115, "relaxation_settled": true, "thickest_mixed_layer_angstrom": 4.9, "contact_atoms": 52, "contact_atoms_over_3.6_angstrom_from_the_semiconductors": 16, "structure_from_the_learned_potential": {"lattice_angstrom": [[4.468, 4.468, 0.0], [-13.403, 8.936, 0.0], [6.555, -1.792, 39.44]], "species": ["Sc", "Sc", "Sc", "Sc", "Sc", "Sc", "Te", "Sc", "Sc", "Te", "Te", "Sc", "Sc", "Te", "Sc", "Sc", "Cd", "Sc", "Cd", "Te", "Te", "Te", "Sc", "Sc", "Sc", "Cd", "Sc", "Cd", "Cd", "Te", "Te", "Te", "Te", "Te", "Zn", "Zn", "Zn", "Zn", "Zn", "Te", "Te", "Te", "Te", "Te", "Cd", "Cd", "Cd", "Cd", "Cd", "Te", "Te", "Te", "Te", "Te", "Zn", "Zn", "Zn", "Zn", "Zn", "Te", "Te", "Te", "Te", "Te", "Cd", "Cd", "Cd", "Cd", "Cd", "Te", "Te", "Te", "Te", "Te", "Zn", "Zn", "Zn", "Zn", "Zn", "Te", "Te", "Te", "Te", "Te", "Cd", "Cd", "Cd", "Cd", "Cd", "Te", "Te", "Te", "Sc", "Te", "Te", "Zn", "Sc", "Sc", "Sc", "Zn", "Te", "Sc", "Te", "Zn", "Zn", "Te", "Te", "Zn", "Te", "Te", "Sc", "Sc", "Sc", "Sc", "Sc", "Sc", "Sc", "Sc", "Sc", "Sc", "Sc", "Sc", "Sc", "Sc", "Sc", "Sc", "Sc", "Sc", "Sc", "Sc", "Sc", "Sc", "Sc", "Sc", "Sc", "Sc", "Sc", "Sc", "Sc", "Sc"], "cartesian_positions_angstrom": [[-10.163, 11.439, -17.639], [-0.402, 6.04, -17.226], [-4.159, 10.058, -17.185], [-2.846, 3.969, -17.048], [-6.478, 7.818, -17.202], [-12.155, 9.17, -17.054], [-4.606, 6.099, -15.805], [-9.036, 8.798, -15.513], [-2.218, 8.047, -15.308], [-8.833, 11.7, -15.179], [-0.824, 3.949, -14.949], [-6.132, 10.503, -14.855], [1.686, 2.677, -14.862], [0.487, 7.063, -14.706], [-1.366, 1.095, -15.271], [-7.252, 6.564, -14.179], [-11.335, 9.004, -13.686], [-3.296, 5.031, -13.424], [-4.452, 8.563, -13.219], [-7.671, 9.075, -12.648], [2.326, 4.445, -12.529], [-5.936, 4.566, -12.327], [-0.122, 5.938, -12.216], [-8.824, 11.67, -12.195], [-9.839, 7.117, -12.02], [-2.086, 3.282, -11.259], [-6.318, 7.05, -11.074], [-2.661, 6.423, -10.933], [-11.442, 9.921, -10.97], [-8.753, 6.728, -9.4], [0.005, 6.627, -9.379], [-8.973, 11.169, -9.412], [-0.089, 2.222, -9.396], [-4.543, 6.734, -8.958], [-8.932, 8.964, -7.864], [-4.465, 4.33, -7.786], [-4.456, 9.092, -7.744], [-0.057, 0.004, -7.875], [0.048, 4.395, -7.864], [-11.169, 8.936, -6.376], [-2.234, 8.936, -6.376], [-6.702, 8.936, -6.376], [2.234, 4.468, -6.376], [-2.234, 4.468, -6.376], [-6.702, 11.169, -4.653], [-2.234, 6.702, -4.653], [-6.702, 6.702, -4.653], [-11.169, 11.169, -4.653], [-2.234, 2.234, -4.653], [-8.936, 6.702, -2.929], [0.0, 6.702, -2.929], [-4.468, 6.702, -2.929], [-8.936, 11.169, -2.929], [0.0, 2.234, -2.929], [-8.936, 8.936, -1.464], [-4.468, 4.468, -1.464], [-4.468, 8.936, -1.464], [0.0, 0.0, -1.464], [0.0, 4.468, -1.464], [-11.169, 8.936, 0.0], [-2.234, 8.936, 0.0], [-6.702, 8.936, 0.0], [2.234, 4.468, 0.0], [-2.234, 4.468, 0.0], [-6.702, 11.169, 1.724], [-2.234, 6.702, 1.724], [-6.702, 6.702, 1.724], [-11.169, 11.169, 1.724], [-2.234, 2.234, 1.724], [-8.936, 6.702, 3.447], [0.0, 6.702, 3.447], [-4.468, 6.702, 3.447], [-8.936, 11.169, 3.447], [0.0, 2.234, 3.447], [-8.936, 8.936, 4.912], [-4.468, 4.468, 4.912], [-4.468, 8.936, 4.912], [0.0, 0.0, 4.912], [0.0, 4.468, 4.912], [-11.169, 8.936, 6.376], [-2.234, 8.936, 6.376], [-6.702, 8.936, 6.376], [2.234, 4.468, 6.376], [-2.234, 4.468, 6.376], [-6.804, 11.17, 8.097], [-2.136, 6.726, 8.081], [-6.661, 6.686, 8.106], [-11.375, 11.105, 8.172], [-2.298, 2.297, 8.041], [-8.978, 6.249, 9.763], [-4.359, 6.319, 9.79], [-0.018, 6.56, 9.989], [2.121, 4.349, 10.165], [-8.437, 12.345, 10.228], [-0.888, 2.73, 10.551], [-11.145, 10.244, 10.647], [-3.293, 4.271, 11.717], [-4.685, 8.482, 11.635], [-10.351, 7.727, 11.844], [-1.872, 6.669, 12.226], [-7.6, 9.115, 12.579], [-9.527, 11.073, 12.85], [1.829, 4.048, 12.925], [-1.071, 2.269, 13.252], [-2.355, 8.759, 13.437], [-5.041, 6.347, 13.497], [-8.931, 5.955, 13.745], [-1.028, 4.714, 13.885], [-11.83, 8.89, 13.994], [-3.855, 2.625, 14.021], [-6.913, 10.587, 15.27], [-9.044, 8.384, 15.267], [-2.634, 6.59, 15.198], [0.932, 2.691, 15.351], [3.252, 4.889, 15.391], [-5.083, 4.501, 15.712], [-2.031, 3.524, 16.294], [-5.814, 7.484, 16.255], [-3.598, 9.677, 16.394], [0.158, 5.74, 16.531], [-9.608, 11.059, 16.726], [-11.831, 8.81, 16.847], [1.998, 3.974, 18.289], [-1.717, 7.732, 18.278], [-9.934, 6.976, 18.289], [-0.278, 1.77, 18.25], [-3.852, 5.529, 18.189], [-7.712, 9.202, 18.126], [-8.42, 12.074, 19.545], [-3.228, 2.562, 19.329], [-6.826, 6.247, 19.173], [-10.719, 9.968, 19.498], [-0.94, 4.731, 19.332], [-4.769, 8.523, 19.219], [3.195, 5.187, 21.137], [-5.085, 4.379, 21.324], [-8.778, 8.075, 21.014], [0.815, 2.908, 21.198], [-2.851, 6.606, 20.944], [-6.623, 10.206, 21.489]]}, "structure_relaxed_in_r2scan": {"lattice_angstrom": [[4.468, 4.468, 0.0], [-13.403, 8.936, 0.0], [6.8, -1.678, 39.396]], "species": ["Sc", "Sc", "Sc", "Sc", "Sc", "Sc", "Te", "Sc", "Sc", "Te", "Te", "Sc", "Sc", "Te", "Sc", "Sc", "Cd", "Sc", "Cd", "Te", "Te", "Te", "Sc", "Sc", "Sc", "Cd", "Sc", "Cd", "Cd", "Te", "Te", "Te", "Te", "Te", "Zn", "Zn", "Zn", "Zn", "Zn", "Te", "Te", "Te", "Te", "Te", "Cd", "Cd", "Cd", "Cd", "Cd", "Te", "Te", "Te", "Te", "Te", "Zn", "Zn", "Zn", "Zn", "Zn", "Te", "Te", "Te", "Te", "Te", "Cd", "Cd", "Cd", "Cd", "Cd", "Te", "Te", "Te", "Te", "Te", "Zn", "Zn", "Zn", "Zn", "Zn", "Te", "Te", "Te", "Te", "Te", "Cd", "Cd", "Cd", "Cd", "Cd", "Te", "Te", "Te", "Sc", "Te", "Te", "Zn", "Sc", "Sc", "Sc", "Zn", "Te", "Sc", "Te", "Zn", "Zn", "Te", "Te", "Zn", "Te", "Te", "Sc", "Sc", "Sc", "Sc", "Sc", "Sc", "Sc", "Sc", "Sc", "Sc", "Sc", "Sc", "Sc", "Sc", "Sc", "Sc", "Sc", "Sc", "Sc", "Sc", "Sc", "Sc", "Sc", "Sc", "Sc", "Sc", "Sc", "Sc", "Sc", "Sc"], "cartesian_positions_angstrom": [[-10.362, 11.559, -17.74], [-0.534, 5.75, -17.033], [-4.374, 10.032, -17.053], [-3.123, 3.749, -16.869], [-6.647, 7.738, -17.175], [-12.189, 9.084, -16.89], [-4.771, 5.979, -15.79], [-9.187, 8.607, -15.518], [-2.504, 7.887, -15.282], [-9.019, 11.486, -15.292], [-1.011, 3.694, -14.761], [-6.318, 10.401, -14.735], [1.548, 2.542, -14.783], [0.105, 6.903, -14.454], [-1.591, 0.949, -15.381], [-7.328, 6.414, -14.254], [-11.619, 8.8, -13.735], [-3.393, 4.915, -13.491], [-4.5, 8.663, -13.067], [-7.852, 8.786, -12.718], [2.382, 4.404, -12.559], [-5.95, 4.888, -12.124], [-0.289, 5.28, -12.174], [-9.085, 11.281, -12.302], [-10.13, 7.147, -11.854], [-2.347, 3.226, -11.139], [-6.333, 7.278, -10.845], [-2.785, 6.744, -11.378], [-11.55, 9.91, -11.089], [-8.786, 6.787, -9.313], [-0.071, 6.594, -9.443], [-8.678, 11.243, -9.468], [-0.098, 2.229, -9.407], [-4.334, 6.768, -8.994], [-8.936, 9.073, -7.884], [-4.475, 4.33, -7.835], [-4.461, 9.089, -7.752], [-0.029, 0.02, -7.91], [0.05, 4.413, -7.89], [-11.169, 8.936, -6.376], [-2.234, 8.936, -6.376], [-6.702, 8.936, -6.376], [2.234, 4.468, -6.376], [-2.234, 4.468, -6.376], [-6.702, 11.169, -4.653], [-2.234, 6.702, -4.653], [-6.702, 6.702, -4.653], [-11.169, 11.169, -4.653], [-2.234, 2.234, -4.653], [-8.936, 6.702, -2.929], [0.0, 6.702, -2.929], [-4.468, 6.702, -2.929], [-8.936, 11.169, -2.929], [0.0, 2.234, -2.929], [-8.936, 8.936, -1.464], [-4.468, 4.468, -1.464], [-4.468, 8.936, -1.464], [0.0, 0.0, -1.464], [0.0, 4.468, -1.464], [-11.169, 8.936, 0.0], [-2.234, 8.936, 0.0], [-6.702, 8.936, 0.0], [2.234, 4.468, 0.0], [-2.234, 4.468, 0.0], [-6.702, 11.169, 1.724], [-2.234, 6.702, 1.724], [-6.702, 6.702, 1.724], [-11.169, 11.169, 1.724], [-2.234, 2.234, 1.724], [-8.936, 6.702, 3.447], [0.0, 6.702, 3.447], [-4.468, 6.702, 3.447], [-8.936, 11.169, 3.447], [0.0, 2.234, 3.447], [-8.936, 8.936, 4.912], [-4.468, 4.468, 4.912], [-4.468, 8.936, 4.912], [0.0, 0.0, 4.912], [0.0, 4.468, 4.912], [-11.169, 8.936, 6.376], [-2.234, 8.936, 6.376], [-6.702, 8.936, 6.376], [2.234, 4.468, 6.376], [-2.234, 4.468, 6.376], [-6.838, 11.175, 8.138], [-2.127, 6.728, 8.094], [-6.656, 6.686, 8.128], [-11.381, 11.078, 8.15], [-2.215, 2.288, 8.092], [-9.0, 6.308, 9.765], [-4.348, 6.369, 9.781], [-0.008, 6.612, 9.98], [1.901, 4.209, 10.187], [-8.592, 12.333, 10.164], [-0.884, 2.781, 10.602], [-11.403, 10.175, 10.631], [-3.332, 4.326, 11.818], [-4.817, 8.54, 11.618], [-10.537, 7.674, 11.842], [-1.854, 6.75, 12.096], [-7.637, 9.183, 12.458], [-9.66, 10.994, 12.775], [1.818, 4.1, 12.973], [-1.17, 2.161, 13.311], [-2.46, 8.791, 13.447], [-5.08, 6.337, 13.452], [-9.012, 5.956, 13.758], [-0.921, 4.612, 13.774], [-11.898, 8.897, 14.027], [-4.005, 2.659, 14.034], [-7.019, 10.66, 15.287], [-9.123, 8.494, 15.049], [-2.532, 6.461, 14.943], [0.932, 2.609, 15.358], [3.336, 4.736, 15.417], [-5.209, 4.521, 15.752], [-2.047, 3.459, 16.143], [-5.44, 7.684, 16.117], [-3.548, 10.216, 16.489], [0.154, 5.715, 16.586], [-9.67, 10.942, 16.861], [-11.932, 8.762, 16.96], [2.025, 3.968, 18.367], [-1.677, 7.774, 18.284], [-10.078, 6.955, 18.427], [-0.402, 1.914, 18.16], [-3.585, 5.501, 17.976], [-7.653, 8.936, 17.858], [-8.465, 11.677, 19.692], [-3.235, 2.656, 19.354], [-6.434, 6.25, 19.132], [-11.107, 9.954, 19.657], [-0.857, 4.768, 19.406], [-4.666, 8.67, 19.128], [3.326, 5.145, 21.05], [-5.106, 4.346, 21.426], [-8.799, 8.294, 20.865], [0.748, 2.999, 21.284], [-2.918, 6.629, 20.787], [-6.524, 10.072, 21.633]]}}, {"contact_face": "(10-10)", "contact_strains_percent": [0.0, -3.7], "area_angstrom2": 99.8, "formula": "Cd20Sc58Te47Zn18", "electron_barrier_eV": 0.26, "hole_barrier_eV": 1.22, "interface_energy_J_per_m2": -1.33, "rough_electron_barriers_at_the_semiconductors_upper_and_lower_faces_from_the_field_in_its_middle_eV": [0.18, 0.34], "depth_of_the_deepest_atom_whose_bonding_differs_from_the_bulks_angstrom": 3.5, "k_mesh": [4, 4, 1], "largest_force_eV_per_angstrom": 0.074, "relaxation_settled": true, "thickest_mixed_layer_angstrom": 4.4, "contact_atoms": 58, "contact_atoms_over_3.6_angstrom_from_the_semiconductors": 24, "structure_from_the_learned_potential": {"lattice_angstrom": [[4.468, 8.936, 0.0], [-8.936, 4.468, 0.0], [0.371, 3.178, 40.806]], "species": ["Sc", "Sc", "Sc", "Sc", "Sc", "Sc", "Te", "Sc", "Sc", "Sc", "Sc", "Sc", "Te", "Sc", "Sc", "Sc", "Sc", "Te", "Te", "Te", "Te", "Cd", "Te", "Sc", "Cd", "Sc", "Cd", "Cd", "Cd", "Te", "Te", "Te", "Te", "Te", "Zn", "Zn", "Zn", "Zn", "Zn", "Te", "Te", "Te", "Te", "Te", "Cd", "Cd", "Cd", "Cd", "Cd", "Te", "Te", "Te", "Te", "Te", "Zn", "Zn", "Zn", "Zn", "Zn", "Te", "Te", "Te", "Te", "Te", "Cd", "Cd", "Cd", "Cd", "Cd", "Te", "Te", "Te", "Te", "Te", "Zn", "Zn", "Zn", "Zn", "Zn", "Te", "Te", "Te", "Te", "Te", "Cd", "Cd", "Cd", "Cd", "Cd", "Te", "Te", "Te", "Te", "Te", "Sc", "Sc", "Sc", "Sc", "Te", "Te", "Zn", "Te", "Te", "Sc", "Te", "Zn", "Sc", "Sc", "Sc", "Sc", "Sc", "Sc", "Zn", "Sc", "Sc", "Sc", "Sc", "Sc", "Sc", "Sc", "Sc", "Sc", "Sc", "Sc", "Sc", "Sc", "Sc", "Sc", "Sc", "Sc", "Sc", "Sc", "Sc", "Sc", "Sc", "Sc", "Sc", "Sc", "Sc", "Sc", "Sc", "Sc", "Sc"], "cartesian_positions_angstrom": [[-1.349, 5.584, -17.568], [0.102, 8.572, -17.401], [-7.2, 4.732, -17.276], [-4.276, 10.676, -17.196], [-5.87, 7.806, -17.144], [-2.783, 2.718, -17.17], [-0.397, 1.451, -15.732], [2.156, 7.028, -15.53], [-3.59, 6.422, -15.332], [0.313, 4.27, -15.282], [-5.242, 3.562, -15.143], [-2.191, 9.585, -15.066], [-0.705, 7.015, -15.042], [1.248, 9.826, -14.628], [-3.951, 12.354, -14.512], [-5.177, 9.146, -14.423], [-6.671, 6.365, -14.379], [-2.545, 3.711, -14.083], [2.7, 8.285, -12.66], [1.498, 4.334, -12.577], [-6.524, 4.27, -12.473], [-3.556, 7.409, -12.524], [-0.621, 9.765, -12.443], [-0.019, 6.941, -12.246], [-3.527, 10.401, -12.156], [-2.639, 2.142, -11.352], [-2.411, 5.129, -11.098], [-6.852, 6.527, -10.731], [2.377, 6.494, -10.244], [-0.368, 2.148, -9.414], [-4.441, 6.754, -9.359], [-0.185, 6.755, -9.302], [-4.05, 11.084, -9.31], [-4.493, 2.359, -9.26], [-4.454, 4.536, -7.814], [-4.448, 8.912, -7.803], [0.01, -0.009, -7.843], [-0.036, 4.384, -7.853], [0.0, 9.095, -7.82], [-6.702, 4.468, -6.376], [2.234, 4.468, -6.376], [2.234, 8.936, -6.376], [-2.234, 4.468, -6.376], [-2.234, 8.936, -6.376], [-2.234, 11.169, -4.653], [-6.702, 6.702, -4.653], [2.234, 6.702, -4.653], [-2.234, 2.234, -4.653], [-2.234, 6.702, -4.653], [0.0, 11.169, -2.929], [-4.468, 6.702, -2.929], [-4.468, 11.169, -2.929], [0.0, 2.234, -2.929], [0.0, 6.702, -2.929], [-4.468, 4.468, -1.464], [-4.468, 8.936, -1.464], [0.0, 0.0, -1.464], [0.0, 4.468, -1.464], [0.0, 8.936, -1.464], [-6.702, 4.468, 0.0], [2.234, 4.468, 0.0], [2.234, 8.936, 0.0], [-2.234, 4.468, 0.0], [-2.234, 8.936, 0.0], [-2.234, 11.169, 1.724], [-6.702, 6.702, 1.724], [2.234, 6.702, 1.724], [-2.234, 2.234, 1.724], [-2.234, 6.702, 1.724], [0.0, 11.169, 3.447], [-4.468, 6.702, 3.447], [-4.468, 11.169, 3.447], [0.0, 2.234, 3.447], [0.0, 6.702, 3.447], [-4.468, 4.468, 4.912], [-4.468, 8.936, 4.912], [0.0, 0.0, 4.912], [0.0, 4.468, 4.912], [0.0, 8.936, 4.912], [-6.702, 4.468, 6.376], [2.234, 4.468, 6.376], [2.234, 8.936, 6.376], [-2.234, 4.468, 6.376], [-2.234, 8.936, 6.376], [-2.145, 11.163, 8.153], [-6.723, 6.702, 8.103], [2.28, 6.684, 8.008], [-2.484, 2.228, 8.005], [-2.216, 6.724, 8.12], [-4.486, 6.683, 9.742], [-0.236, 1.945, 9.738], [0.197, 7.054, 9.851], [-4.495, 11.417, 10.009], [0.07, 10.954, 10.197], [2.321, 9.031, 11.131], [-2.147, 3.296, 11.22], [2.163, 5.931, 11.476], [-4.245, 7.871, 12.316], [-7.126, 7.787, 12.394], [-2.262, 5.8, 12.474], [-4.348, 10.76, 12.696], [-1.663, 1.89, 13.779], [1.092, 7.398, 13.891], [-0.174, 4.615, 13.993], [-6.3, 3.737, 14.104], [-3.133, 9.619, 14.566], [-5.971, 9.502, 14.726], [-0.234, 10.173, 14.705], [-3.425, 4.311, 14.798], [-4.794, 12.538, 14.821], [-7.476, 6.368, 14.859], [-1.774, 7.283, 14.917], [-4.637, 6.957, 14.982], [-0.981, 3.118, 16.682], [0.57, 6.115, 16.734], [-2.439, 11.361, 16.818], [1.951, 9.1, 16.767], [-5.477, 5.286, 16.952], [-3.926, 8.435, 17.011], [-5.414, 11.003, 17.747], [-0.966, 8.754, 17.716], [-6.925, 7.957, 17.641], [-2.47, 5.732, 17.659], [-8.478, 5.024, 17.805], [-3.916, 2.744, 17.794], [-3.183, 9.875, 19.706], [1.255, 7.612, 19.605], [-4.728, 6.853, 19.719], [-0.211, 4.594, 19.619], [-6.192, 3.875, 19.724], [-1.717, 1.654, 19.648], [-6.184, 9.483, 20.631], [-1.725, 7.215, 20.601], [-7.687, 6.486, 20.706], [-3.161, 4.293, 20.677], [-4.718, 12.437, 20.669], [-0.212, 10.232, 20.625], [-3.983, 8.36, 22.575], [0.529, 6.103, 22.483], [-5.404, 5.355, 22.695], [-1.009, 3.078, 22.685], [-2.541, 11.323, 22.582], [2.025, 9.051, 22.48]]}, "structure_relaxed_in_r2scan": {"lattice_angstrom": [[4.468, 8.936, 0.0], [-8.936, 4.468, 0.0], [0.302, 3.133, 40.814]], "species": ["Sc", "Sc", "Sc", "Sc", "Sc", "Sc", "Te", "Sc", "Sc", "Sc", "Sc", "Sc", "Te", "Sc", "Sc", "Sc", "Sc", "Te", "Te", "Te", "Te", "Cd", "Te", "Sc", "Cd", "Sc", "Cd", "Cd", "Cd", "Te", "Te", "Te", "Te", "Te", "Zn", "Zn", "Zn", "Zn", "Zn", "Te", "Te", "Te", "Te", "Te", "Cd", "Cd", "Cd", "Cd", "Cd", "Te", "Te", "Te", "Te", "Te", "Zn", "Zn", "Zn", "Zn", "Zn", "Te", "Te", "Te", "Te", "Te", "Cd", "Cd", "Cd", "Cd", "Cd", "Te", "Te", "Te", "Te", "Te", "Zn", "Zn", "Zn", "Zn", "Zn", "Te", "Te", "Te", "Te", "Te", "Cd", "Cd", "Cd", "Cd", "Cd", "Te", "Te", "Te", "Te", "Te", "Sc", "Sc", "Sc", "Sc", "Te", "Te", "Zn", "Te", "Te", "Sc", "Te", "Zn", "Sc", "Sc", "Sc", "Sc", "Sc", "Sc", "Zn", "Sc", "Sc", "Sc", "Sc", "Sc", "Sc", "Sc", "Sc", "Sc", "Sc", "Sc", "Sc", "Sc", "Sc", "Sc", "Sc", "Sc", "Sc", "Sc", "Sc", "Sc", "Sc", "Sc", "Sc", "Sc", "Sc", "Sc", "Sc", "Sc", "Sc"], "cartesian_positions_angstrom": [[-1.266, 5.633, -17.656], [0.17, 8.631, -17.457], [-7.117, 4.75, -17.262], [-4.184, 10.703, -17.217], [-5.801, 7.842, -17.152], [-2.764, 2.851, -17.115], [-0.371, 1.478, -15.787], [2.198, 6.97, -15.553], [-3.513, 6.275, -15.361], [0.241, 4.29, -15.289], [-5.284, 3.488, -15.042], [-2.197, 9.562, -15.064], [-0.695, 7.038, -15.142], [1.345, 9.8, -14.677], [-3.969, 12.397, -14.52], [-5.171, 9.115, -14.43], [-6.722, 6.378, -14.362], [-2.569, 3.69, -14.012], [2.712, 8.297, -12.642], [1.48, 4.356, -12.596], [-6.533, 4.293, -12.438], [-3.425, 7.377, -12.596], [-0.605, 9.788, -12.512], [-0.112, 6.936, -12.337], [-3.557, 10.4, -12.177], [-2.656, 2.108, -11.348], [-2.4, 5.136, -11.12], [-6.834, 6.576, -10.74], [2.312, 6.422, -10.325], [-0.344, 2.162, -9.4], [-4.437, 6.738, -9.332], [-0.229, 6.767, -9.298], [-4.12, 11.076, -9.31], [-4.523, 2.352, -9.248], [-4.457, 4.531, -7.824], [-4.455, 8.905, -7.816], [0.001, -0.015, -7.86], [-0.038, 4.411, -7.872], [0.008, 9.09, -7.836], [-6.702, 4.468, -6.376], [2.234, 4.468, -6.376], [2.234, 8.936, -6.376], [-2.234, 4.468, -6.376], [-2.234, 8.936, -6.376], [-2.234, 11.169, -4.653], [-6.702, 6.702, -4.653], [2.234, 6.702, -4.653], [-2.234, 2.234, -4.653], [-2.234, 6.702, -4.653], [0.0, 11.169, -2.929], [-4.468, 6.702, -2.929], [-4.468, 11.169, -2.929], [0.0, 2.234, -2.929], [0.0, 6.702, -2.929], [-4.468, 4.468, -1.464], [-4.468, 8.936, -1.464], [0.0, 0.0, -1.464], [0.0, 4.468, -1.464], [0.0, 8.936, -1.464], [-6.702, 4.468, 0.0], [2.234, 4.468, 0.0], [2.234, 8.936, 0.0], [-2.234, 4.468, 0.0], [-2.234, 8.936, 0.0], [-2.234, 11.169, 1.724], [-6.702, 6.702, 1.724], [2.234, 6.702, 1.724], [-2.234, 2.234, 1.724], [-2.234, 6.702, 1.724], [0.0, 11.169, 3.447], [-4.468, 6.702, 3.447], [-4.468, 11.169, 3.447], [0.0, 2.234, 3.447], [0.0, 6.702, 3.447], [-4.468, 4.468, 4.912], [-4.468, 8.936, 4.912], [0.0, 0.0, 4.912], [0.0, 4.468, 4.912], [0.0, 8.936, 4.912], [-6.702, 4.468, 6.376], [2.234, 4.468, 6.376], [2.234, 8.936, 6.376], [-2.234, 4.468, 6.376], [-2.234, 8.936, 6.376], [-2.154, 11.165, 8.158], [-6.749, 6.709, 8.134], [2.302, 6.686, 8.052], [-2.489, 2.218, 8.035], [-2.188, 6.728, 8.149], [-4.475, 6.616, 9.732], [-0.246, 2.002, 9.747], [0.205, 7.016, 9.863], [-4.475, 11.485, 10.001], [-0.001, 10.913, 10.134], [2.298, 9.07, 11.151], [-2.263, 3.295, 11.196], [2.216, 5.994, 11.527], [-4.2, 7.929, 12.285], [-7.068, 7.809, 12.388], [-2.301, 5.784, 12.497], [-4.223, 10.782, 12.657], [-1.644, 1.917, 13.777], [1.085, 7.373, 13.942], [-0.159, 4.625, 13.954], [-6.312, 3.737, 14.095], [-3.094, 9.604, 14.506], [-5.948, 9.516, 14.72], [-0.248, 10.2, 14.6], [-3.444, 4.285, 14.808], [-4.799, 12.53, 14.788], [-7.476, 6.356, 14.846], [-1.772, 7.293, 14.908], [-4.646, 6.946, 14.966], [-0.982, 3.125, 16.679], [0.566, 6.118, 16.752], [-2.443, 11.328, 16.809], [1.936, 9.12, 16.75], [-5.482, 5.261, 16.942], [-3.921, 8.466, 16.993], [-5.412, 11.012, 17.756], [-0.975, 8.755, 17.705], [-6.925, 7.949, 17.641], [-2.462, 5.727, 17.647], [-8.474, 5.026, 17.8], [-3.924, 2.76, 17.792], [-3.162, 9.865, 19.7], [1.234, 7.625, 19.606], [-4.735, 6.856, 19.724], [-0.206, 4.584, 19.596], [-6.192, 3.873, 19.738], [-1.72, 1.66, 19.66], [-6.195, 9.499, 20.634], [-1.725, 7.194, 20.579], [-7.689, 6.484, 20.727], [-3.148, 4.318, 20.684], [-4.711, 12.433, 20.677], [-0.19, 10.258, 20.606], [-3.988, 8.372, 22.517], [0.511, 6.084, 22.464], [-5.414, 5.325, 22.707], [-1.038, 3.058, 22.708], [-2.541, 11.3, 22.596], [2.039, 9.027, 22.461]]}}, {"contact_face": "(0001)", "contact_strains_percent": [5.5, -1.5], "area_angstrom2": 119.8, "formula": "Cd24Sc61Te58Zn24", "electron_barrier_eV": 0.21, "hole_barrier_eV": 1.26, "interface_energy_J_per_m2": -1.32, "rough_electron_barriers_at_the_semiconductors_upper_and_lower_faces_from_the_field_in_its_middle_eV": [0.47, -0.04], "depth_of_the_deepest_atom_whose_bonding_differs_from_the_bulks_angstrom": 4.6, "k_mesh": [4, 2, 1], "largest_force_eV_per_angstrom": 0.069, "relaxation_settled": true, "thickest_mixed_layer_angstrom": 2.6, "contact_atoms": 61, "contact_atoms_over_3.6_angstrom_from_the_semiconductors": 24, "structure_from_the_learned_potential": {"lattice_angstrom": [[4.468, 8.936, 0.0], [-8.936, 8.936, 0.0], [5.196, -1.342, 39.747]], "species": ["Sc", "Sc", "Sc", "Sc", "Sc", "Sc", "Sc", "Sc", "Sc", "Sc", "Sc", "Sc", "Te", "Te", "Te", "Te", "Te", "Te", "Sc", "Te", "Sc", "Te", "Sc", "Sc", "Sc", "Sc", "Sc", "Cd", "Cd", "Cd", "Cd", "Cd", "Cd", "Te", "Te", "Te", "Te", "Te", "Te", "Zn", "Zn", "Zn", "Zn", "Zn", "Zn", "Te", "Te", "Te", "Te", "Te", "Te", "Cd", "Cd", "Cd", "Cd", "Cd", "Cd", "Te", "Te", "Te", "Te", "Te", "Te", "Zn", "Zn", "Zn", "Zn", "Zn", "Zn", "Te", "Te", "Te", "Te", "Te", "Te", "Cd", "Cd", "Cd", "Cd", "Cd", "Cd", "Te", "Te", "Te", "Te", "Te", "Te", "Zn", "Zn", "Zn", "Zn", "Zn", "Zn", "Te", "Te", "Te", "Te", "Te", "Te", "Cd", "Cd", "Cd", "Cd", "Cd", "Cd", "Zn", "Te", "Te", "Te", "Te", "Te", "Te", "Zn", "Zn", "Zn", "Sc", "Sc", "Sc", "Sc", "Sc", "Sc", "Te", "Zn", "Te", "Te", "Te", "Zn", "Te", "Te", "Te", "Te", "Sc", "Sc", "Sc", "Sc", "Sc", "Sc", "Sc", "Sc", "Sc", "Sc", "Sc", "Sc", "Sc", "Sc", "Sc", "Sc", "Sc", "Sc", "Sc", "Sc", "Sc", "Sc", "Sc", "Sc", "Sc", "Sc", "Sc", "Sc", "Sc", "Sc", "Sc", "Sc", "Sc", "Sc", "Sc", "Sc"], "cartesian_positions_angstrom": [[0.692, 6.476, -16.116], [-5.065, 15.516, -16.108], [-6.414, 12.293, -16.045], [2.193, 9.295, -16.084], [-7.91, 9.488, -15.994], [-3.114, 12.573, -15.996], [0.235, 12.535, -15.949], [-1.048, 9.583, -15.948], [-0.826, 3.44, -15.791], [-6.081, 6.439, -15.777], [-4.325, 9.562, -15.745], [-2.669, 6.585, -15.688], [-6.122, 8.494, -13.799], [1.37, 10.778, -13.724], [-0.675, 5.584, -13.702], [-3.967, 14.955, -13.611], [0.773, 2.434, -13.57], [-4.508, 11.687, -13.569], [2.266, 5.109, -13.549], [-4.48, 5.287, -13.509], [3.908, 8.702, -13.364], [-2.235, 8.857, -13.314], [-1.518, 11.725, -13.28], [0.577, 8.078, -13.301], [-4.473, 9.46, -11.635], [-6.566, 6.665, -11.584], [0.113, 4.359, -11.194], [2.377, 7.057, -11.183], [-2.448, 2.823, -10.938], [-5.936, 12.921, -10.912], [-2.574, 5.582, -11.02], [-7.336, 9.483, -10.772], [-2.314, 12.769, -10.632], [-4.568, 6.84, -9.485], [-0.077, 6.706, -9.44], [-4.285, 15.644, -9.408], [-4.423, 11.144, -9.239], [-0.18, 11.075, -9.388], [-0.142, 2.246, -9.215], [-4.466, 4.367, -7.866], [-4.461, 8.882, -7.759], [-4.462, 13.536, -7.77], [-0.002, -0.128, -7.779], [0.013, 4.577, -7.796], [-0.002, 8.933, -7.829], [-2.234, 13.403, -6.376], [-6.702, 8.936, -6.376], [2.234, 4.468, -6.376], [2.234, 8.936, -6.376], [-2.234, 4.468, -6.376], [-2.234, 8.936, -6.376], [-2.234, 11.169, -4.653], [-6.702, 6.702, -4.653], [-6.702, 11.169, -4.653], [2.234, 6.702, -4.653], [-2.234, 2.234, -4.653], [-2.234, 6.702, -4.653], [0.0, 11.169, -2.929], [-4.468, 6.702, -2.929], [-4.468, 11.169, -2.929], [-4.468, 15.637, -2.929], [0.0, 2.234, -2.929], [0.0, 6.702, -2.929], [-4.468, 4.468, -1.464], [-4.468, 8.936, -1.464], [-4.468, 13.403, -1.464], [0.0, 0.0, -1.464], [0.0, 4.468, -1.464], [0.0, 8.936, -1.464], [-2.234, 13.403, 0.0], [-6.702, 8.936, 0.0], [2.234, 4.468, 0.0], [2.234, 8.936, 0.0], [-2.234, 4.468, 0.0], [-2.234, 8.936, 0.0], [-2.234, 11.169, 1.724], [-6.702, 6.702, 1.724], [-6.702, 11.169, 1.724], [2.234, 6.702, 1.724], [-2.234, 2.234, 1.724], [-2.234, 6.702, 1.724], [0.0, 11.169, 3.447], [-4.468, 6.702, 3.447], [-4.468, 11.169, 3.447], [-4.468, 15.637, 3.447], [0.0, 2.234, 3.447], [0.0, 6.702, 3.447], [-4.468, 4.468, 4.912], [-4.468, 8.936, 4.912], [-4.468, 13.403, 4.912], [0.0, 0.0, 4.912], [0.0, 4.468, 4.912], [0.0, 8.936, 4.912], [-2.234, 13.403, 6.376], [-6.702, 8.936, 6.376], [2.234, 4.468, 6.376], [2.234, 8.936, 6.376], [-2.234, 4.468, 6.376], [-2.234, 8.936, 6.376], [-2.332, 11.163, 8.063], [-6.449, 6.792, 8.179], [-6.769, 11.161, 8.147], [2.455, 6.695, 8.15], [-2.268, 2.192, 8.151], [-2.909, 6.662, 7.908], [-4.358, 7.831, 9.732], [-0.221, 9.888, 9.843], [-4.436, 11.559, 9.926], [-0.075, 1.817, 9.96], [-4.297, 15.712, 10.03], [0.298, 6.11, 10.032], [-0.866, 13.92, 10.272], [-1.95, 7.547, 10.253], [-6.095, 8.333, 11.328], [-0.638, 11.663, 11.739], [-2.934, 9.832, 11.675], [-0.097, 3.952, 11.842], [-3.257, 13.545, 11.864], [-3.712, 6.424, 12.211], [-4.413, 17.644, 12.238], [-0.077, 7.974, 12.28], [-2.719, 3.782, 12.716], [-6.278, 8.326, 13.793], [-4.786, 15.181, 13.78], [1.956, 9.282, 13.77], [0.946, 2.102, 13.822], [-1.438, 11.314, 13.998], [-4.309, 11.373, 13.838], [-1.213, 14.391, 14.089], [0.326, 5.751, 14.049], [-2.428, 8.236, 14.049], [-2.703, 4.14, 15.758], [2.244, 7.072, 15.882], [-6.272, 10.107, 16.059], [-3.166, 15.99, 16.083], [-4.426, 7.184, 16.063], [0.284, 10.057, 16.072], [-0.726, 1.103, 16.038], [0.72, 3.966, 16.208], [-4.798, 13.146, 16.089], [-2.979, 10.122, 16.209], [-1.12, 6.974, 16.269], [-1.475, 12.896, 16.442], [3.954, 8.096, 18.547], [-3.156, 14.093, 18.686], [-1.221, 11.004, 18.777], [0.648, 8.087, 18.598], [2.43, 5.156, 18.601], [-4.623, 11.155, 18.658], [-2.732, 8.125, 18.708], [-0.902, 5.086, 18.666], [0.987, 2.118, 18.676], [-6.066, 8.145, 18.631], [-4.171, 5.156, 18.611], [2.088, 11.131, 18.499], [-0.681, 1.162, 21.217], [-3.282, 16.053, 21.176], [-1.416, 13.038, 21.161], [0.481, 10.042, 21.253], [2.346, 7.094, 21.336], [-4.854, 13.049, 21.295], [-2.973, 10.086, 21.27], [-0.996, 7.107, 21.266], [0.805, 4.173, 21.3], [-6.284, 10.081, 21.266], [-4.382, 7.084, 21.156], [-2.509, 4.14, 21.226]]}, "structure_relaxed_in_r2scan": {"lattice_angstrom": [[4.468, 8.936, 0.0], [-8.936, 8.936, 0.0], [5.285, -1.333, 39.711]], "species": ["Sc", "Sc", "Sc", "Sc", "Sc", "Sc", "Sc", "Sc", "Sc", "Sc", "Sc", "Sc", "Te", "Te", "Te", "Te", "Te", "Te", "Sc", "Te", "Sc", "Te", "Sc", "Sc", "Sc", "Sc", "Sc", "Cd", "Cd", "Cd", "Cd", "Cd", "Cd", "Te", "Te", "Te", "Te", "Te", "Te", "Zn", "Zn", "Zn", "Zn", "Zn", "Zn", "Te", "Te", "Te", "Te", "Te", "Te", "Cd", "Cd", "Cd", "Cd", "Cd", "Cd", "Te", "Te", "Te", "Te", "Te", "Te", "Zn", "Zn", "Zn", "Zn", "Zn", "Zn", "Te", "Te", "Te", "Te", "Te", "Te", "Cd", "Cd", "Cd", "Cd", "Cd", "Cd", "Te", "Te", "Te", "Te", "Te", "Te", "Zn", "Zn", "Zn", "Zn", "Zn", "Zn", "Te", "Te", "Te", "Te", "Te", "Te", "Cd", "Cd", "Cd", "Cd", "Cd", "Cd", "Zn", "Te", "Te", "Te", "Te", "Te", "Te", "Zn", "Zn", "Zn", "Sc", "Sc", "Sc", "Sc", "Sc", "Sc", "Te", "Zn", "Te", "Te", "Te", "Zn", "Te", "Te", "Te", "Te", "Sc", "Sc", "Sc", "Sc", "Sc", "Sc", "Sc", "Sc", "Sc", "Sc", "Sc", "Sc", "Sc", "Sc", "Sc", "Sc", "Sc", "Sc", "Sc", "Sc", "Sc", "Sc", "Sc", "Sc", "Sc", "Sc", "Sc", "Sc", "Sc", "Sc", "Sc", "Sc", "Sc", "Sc", "Sc", "Sc"], "cartesian_positions_angstrom": [[0.683, 6.487, -16.18], [-5.082, 15.534, -16.115], [-6.453, 12.363, -16.115], [2.194, 9.29, -16.102], [-7.949, 9.55, -16.027], [-3.161, 12.609, -16.027], [0.208, 12.612, -15.976], [-1.026, 9.632, -15.96], [-0.811, 3.458, -15.803], [-6.122, 6.436, -15.824], [-4.244, 9.633, -15.732], [-2.65, 6.653, -15.674], [-6.122, 8.526, -13.897], [1.229, 10.8, -13.856], [-0.669, 5.606, -13.756], [-4.001, 15.002, -13.576], [0.7, 2.436, -13.546], [-4.526, 11.718, -13.606], [2.251, 5.082, -13.57], [-4.516, 5.343, -13.52], [3.898, 8.706, -13.353], [-2.221, 8.89, -13.294], [-1.572, 11.785, -13.306], [0.587, 8.091, -13.304], [-4.491, 9.56, -11.718], [-6.556, 6.744, -11.614], [0.074, 4.334, -11.289], [2.342, 7.069, -11.162], [-2.363, 2.632, -10.988], [-5.97, 12.902, -10.9], [-2.636, 5.457, -11.039], [-7.466, 9.448, -10.916], [-2.387, 12.815, -10.623], [-4.606, 6.749, -9.437], [-0.096, 6.713, -9.419], [-4.303, 15.623, -9.405], [-4.426, 11.11, -9.224], [-0.17, 11.099, -9.4], [-0.021, 2.305, -9.152], [-4.457, 4.378, -7.897], [-4.458, 8.83, -7.78], [-4.462, 13.524, -7.779], [-0.004, -0.117, -7.803], [0.008, 4.615, -7.79], [-0.002, 8.96, -7.86], [-2.234, 13.403, -6.376], [-6.702, 8.936, -6.376], [2.234, 4.468, -6.376], [2.234, 8.936, -6.376], [-2.234, 4.468, -6.376], [-2.234, 8.936, -6.376], [-2.234, 11.169, -4.653], [-6.702, 6.702, -4.653], [-6.702, 11.169, -4.653], [2.234, 6.702, -4.653], [-2.234, 2.234, -4.653], [-2.234, 6.702, -4.653], [0.0, 11.169, -2.929], [-4.468, 6.702, -2.929], [-4.468, 11.169, -2.929], [-4.468, 15.637, -2.929], [0.0, 2.234, -2.929], [0.0, 6.702, -2.929], [-4.468, 4.468, -1.464], [-4.468, 8.936, -1.464], [-4.468, 13.403, -1.464], [0.0, 0.0, -1.464], [0.0, 4.468, -1.464], [0.0, 8.936, -1.464], [-2.234, 13.403, 0.0], [-6.702, 8.936, 0.0], [2.234, 4.468, 0.0], [2.234, 8.936, 0.0], [-2.234, 4.468, 0.0], [-2.234, 8.936, 0.0], [-2.234, 11.169, 1.724], [-6.702, 6.702, 1.724], [-6.702, 11.169, 1.724], [2.234, 6.702, 1.724], [-2.234, 2.234, 1.724], [-2.234, 6.702, 1.724], [0.0, 11.169, 3.447], [-4.468, 6.702, 3.447], [-4.468, 11.169, 3.447], [-4.468, 15.637, 3.447], [0.0, 2.234, 3.447], [0.0, 6.702, 3.447], [-4.468, 4.468, 4.912], [-4.468, 8.936, 4.912], [-4.468, 13.403, 4.912], [0.0, 0.0, 4.912], [0.0, 4.468, 4.912], [0.0, 8.936, 4.912], [-2.234, 13.403, 6.376], [-6.702, 8.936, 6.376], [2.234, 4.468, 6.376], [2.234, 8.936, 6.376], [-2.234, 4.468, 6.376], [-2.234, 8.936, 6.376], [-2.298, 11.167, 8.088], [-6.355, 6.834, 8.22], [-6.751, 11.151, 8.146], [2.462, 6.696, 8.162], [-2.252, 2.189, 8.182], [-2.925, 6.667, 7.919], [-4.357, 7.788, 9.742], [-0.232, 9.873, 9.86], [-4.431, 11.513, 9.911], [-0.04, 1.805, 9.963], [-4.283, 15.696, 10.014], [0.321, 6.087, 10.061], [-0.831, 13.858, 10.281], [-1.916, 7.54, 10.269], [-6.082, 8.305, 11.333], [-0.677, 11.616, 11.783], [-3.004, 9.737, 11.698], [-0.096, 3.935, 11.885], [-3.236, 13.518, 11.822], [-3.701, 6.384, 12.236], [-4.388, 17.591, 12.308], [-0.084, 7.967, 12.34], [-2.723, 3.738, 12.721], [-6.22, 8.343, 13.796], [-4.818, 15.074, 13.744], [1.995, 9.255, 13.772], [0.918, 2.093, 13.837], [-1.508, 11.236, 14.03], [-4.327, 11.311, 13.831], [-1.271, 14.361, 14.03], [0.324, 5.732, 14.072], [-2.395, 8.178, 14.1], [-2.679, 4.097, 15.725], [2.245, 7.052, 15.906], [-6.321, 10.086, 16.074], [-3.2, 15.971, 16.045], [-4.452, 7.1, 15.984], [0.286, 9.989, 16.053], [-0.743, 1.064, 16.047], [0.7, 3.942, 16.22], [-4.79, 13.107, 16.087], [-3.043, 10.086, 16.229], [-1.115, 6.926, 16.317], [-1.47, 12.877, 16.423], [4.01, 8.116, 18.548], [-3.132, 14.109, 18.659], [-1.184, 11.002, 18.78], [0.721, 8.113, 18.617], [2.469, 5.178, 18.615], [-4.592, 11.173, 18.671], [-2.681, 8.156, 18.733], [-0.826, 5.114, 18.725], [1.035, 2.127, 18.69], [-5.994, 8.142, 18.605], [-4.098, 5.203, 18.528], [2.112, 11.186, 18.439], [-0.7, 1.183, 21.121], [-3.273, 16.049, 21.088], [-1.382, 13.058, 21.049], [0.51, 10.035, 21.208], [2.378, 7.089, 21.33], [-4.862, 13.028, 21.268], [-2.995, 10.119, 21.247], [-0.964, 7.131, 21.225], [0.822, 4.175, 21.246], [-6.296, 10.046, 21.235], [-4.374, 7.078, 21.098], [-2.499, 4.148, 21.172]]}}], "notes_on_the_results": {"notes": ["in cells 1, 2, 3 and 4 the two interfaces together are rich in the semiconductor's anions, as the search could choose among a face's endings and add atoms; a real contact with fewer to draw on could have another barrier", "at electron barriers under 0.16 eV the Fermi level is inside r²SCAN's own conduction band, whose electrons may hold the barrier up", "in all of its cells the two crystals have mixed, so the interface isn't abrupt: the barrier there is that of the mixed layer found, and not of the contact's own crystal and face, and the interface energy includes the heat of that reaction, as far as this thin cell and short search let it go", "the search could add or remove atoms at the chemical potentials given, as if from a reservoir, and the interface energy includes what that gained; had the two crystals been their only source, with pure elements left over or the alloy's proportions shifted, the same cells would give −1.01 J/m², or less if those elements reacted in turn", "along (001) this ordered alloy is a stack of pure planes, and the search tried only three of each face's four endings, so which parent compound's layer meets the contact, and a surplus of up to a plane, may come from that limit or from only a slight preference"]}, "run_times": ["structure search with the learned potential PET-MAD, 5 runs (81 to 167 atoms): 410 to 916 s each on 16 vCPUs (AMD EPYC, Intel Xeon).", "r²SCAN relaxation in our DFT code, 3 runs (81 to 143 atoms): 87 to 1,133 s each on 16 vCPUs (Intel Xeon).", "r²SCAN single point in our DFT code (81 atoms): 776 s on 16 vCPUs (Intel Xeon).", "r²SCAN single point in our DFT code, 3 runs (140 to 167 atoms): 146 to 218 s each on 60 vCPUs (Intel Xeon).", "r²SCAN relaxation in our DFT code (167 atoms): 332 s on 60 vCPUs (Intel Xeon)."]}